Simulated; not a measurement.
{"formula": "KLiPbCl6", "space_group": "P312", "property": "band gap", "method": {"name": "HSE06, without phonons or spin–orbit coupling, but for the values that name the coupling", "program": "dft", "known_error": "In our tests on 150 semiconductors to which it gave 1 to 4 eV, HSE06 missed the measured gap by 0.3 eV on average, and was up to about 1 eV too narrow in ionic ones."}, "notes": ["HSE06's band edges were sought on its k-mesh, at points where the ground state's bands lie at or near their edges, and where its own levels pointed to a narrower gap. So a place that symmetry doesn't fix is usually taken from those bands, and is only rough.", "The change that spin–orbit coupling makes to the gap is from HSE06 made self-consistent with it.", "Coordinates of k are in the reciprocal axes of the conventional cell."], "values": {"band_gap_eV": 2.86, "gap_type": "indirect", "valence_top_at": "near k = (0.15, 0.15, 0.1)", "conduction_bottom_at": "Γ", "least_direct_gap_eV": 2.9, "least_direct_gap_at": "Γ", "band_gap_with_spin_orbit_eV": 2.85, "least_direct_gap_with_spin_orbit_eV": 2.88}, "structure": {"cell": {"a": 6.576, "c": 6.724}, "sites": [["K", "1a", 0, 0, 0], ["Li", "1d", "1/3", "2/3", 0.5], ["Pb", "1f", "2/3", "1/3", 0.5], ["Cl", "6l", 0.3693, -0.0001, 0.7175]], "relaxed_in": "r²SCAN+rVV10", "starting_structure": "a calculated one from the Alexandria database"}, "ground_state": {"method": "r²SCAN+rVV10", "program": "dft", "energy_above_hull_meV_per_atom": 36, "band_gap_eV": 2.02, "band_gap_with_spin_orbit_eV": 2.04, "magnetic_order": "none"}, "notes_on_the_results": {"notes": ["At their nearest, the two edges' k-points lie 0.29 Å⁻¹ apart."]}, "run_times": {"this_property": ["HSE06 single point with band energies, 2 runs (9 atoms, bands at 2 k-points): 20 s (3×3×3 k-mesh) and 55 s (4×4×4 k-mesh) on 16 vCPUs (Intel Xeon).", "HSE06+SOC single point with band energies (9 atoms, 3×3×3 k-mesh, bands at 2 k-points): 3.9 min on 16 vCPUs (Intel Xeon).", "Together these used 82 vCPU-minutes."]}}